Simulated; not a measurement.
{"formula": "TmZn", "space_group": "Pm-3m", "property": "the elastic constants, and the bulk, shear and Young's moduli", "method": {"name": "small strains, starting from the crystal as relaxed in revTPSS", "program": "VASP 6.6.1", "run_in": "revTPSS", "as_run": ["VASP strained the relaxed crystal, in revTPSS."], "in_general": "The cell is strained slightly along each independent direction, its atoms are relaxed, and the elastic constants are read from the stresses, in the ground state's own method and magnetic order. The moduli are Hill's means for a dense polycrystal at 0 K. They say how a perfect crystal gives at first, and nothing of when it yields or breaks. Our DFT code, VASP or ABINIT gives the forces and stresses, and our own scripts fit the constants to them. Outside our DFT code they also relax the atoms, and they correct VASP's stress for its cutoff.", "caveats": ["Our PAW files hold the 4f electrons of Tm in the core, as those of a trivalent ion, so its 4f moments and levels are left out unless a method treats that shell by name."]}, "notes": ["VASP strained the relaxed crystal, in revTPSS."], "structure": {"cell": {"a": 3.463}, "sites": [["Tm", "1a", 0, 0, 0], ["Zn", "1b", 0.5, 0.5, 0.5]], "relaxed_in": "revTPSS", "starting_structure": "a measured one from the Crystallography Open Database"}, "values": {"bulk_modulus_in_GPa": 72, "shear_modulus_in_GPa": 40, "Young's_modulus_in_GPa": 100}, "notes_on_the_results": {"notes": ["Elastic constants in GPa (atoms relaxed under strains of about 2%): C₁₁ = 104, C₁₂ = 56.3, C₄₄ = 55.5.", "A polycrystal, by Hill's mean: bulk modulus 72.1 GPa, shear modulus 39.5 GPa, Young's modulus 100 GPa, Poisson's ratio 0.27."]}, "run_times": {"this_calculation": ["The learned potential PET-OMat, finite-difference Hessian to precondition DFT's relaxation, 2 runs (2 atoms): 1 s each on 4 vCPUs (AMD EPYC).", "VASP, revTPSS relaxation in a fixed cell for the elastic constants, 2 runs (2 atoms, 24×24×24 k-mesh, 1 step): 3.0 to 4.5 min each on 16 vCPUs.", "Together these used 2.0 vCPU-hours."]}}